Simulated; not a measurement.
{"formula": "SrPdS2", "space_group": "Cmcm", "property": "phonon spectrum", "method": {"name": "harmonic phonons by finite displacements in r²SCAN", "program": "Our DFT code for the forces and phonopy 4.13 for the interpolation, with our own scripts for the force constants and sums", "known_error": "In our tests of r²SCAN, 11 of 136 crystals with a measured structure had an imaginary mode, and in 7 crystals whose lowest mode was at 20i to 73i cm⁻¹, VASP's lay within 9 cm⁻¹ of it."}, "notes": ["The force constants are from frozen waves at 6 distinct wavevectors, on a superlattice that is at least 11 Å across.", "The LO–TO splitting is from Born charges and ε∞ found by perturbation theory in our DFT code with r²SCAN.", "The zone's boundary is listed only where a wave doubles the cell.", "The dispersion's lines are in the reciprocal axes of the conventional cell, and run from Γ up to the wave that doubles the primitive cell. A point with * is interpolated, which is least sure for the lowest branches, and can make a real mode imaginary. At ζ = 0 the longitudinal modes have their shift for that direction. A mode with * that lies below the lowest calculated one may be the interpolation's own error.", "A negative frequency is an imaginary one.", "Wavevectors q are in the reciprocal axes of the conventional cell. After ≡ comes the shortest equivalent one."], "caution": "Some of these results are doubtful; see the notes after them.", "structure": {"cell": {"a": 6.716, "b": 9.944, "c": 5.629}, "sites": [["Sr", "4c", 0, 0.3515, 0.25], ["Pd", "4a", 0, 0, 0], ["S", "8g", 0.2417, 0.1008, 0.25]], "relaxed_in": "r²SCAN", "starting_structure": "a calculated one from the Open Quantum Materials Database"}, "values": {"has_imaginary_modes": true, "most_imaginary_frequency_cm-1": -21, "most_imaginary_at": "q = (1/2, 1/2, 0)", "highest_frequency_cm-1": 339, "optical_frequencies_at_gamma_cm-1": [21, 39, 39, 62, 88, 101, 108, 110, 180, 193, 210, 215, 229, 241, 257, 258, 264, 267, 269, 326, 337], "frequencies_at_zone_boundary_cm-1": {"q = (1/2, 1/2, 0)": [-21, 28, 54, 55, 57, 78, 89, 90, 126, 127, 138, 162, 207, 215, 228, 233, 242, 248, 250, 256, 284, 300, 308, 324], "q = (0, 0, 1/2)": [-15, -15, 56, 56, 60, 60, 76, 76, 103, 103, 140, 140, 209, 209, 226, 226, 251, 251, 269, 269, 281, 281, 324, 324], "q = (1, 0, 0) ≡ (0, 1, 0)": [28, 36, 45, 58, 82, 85, 92, 93, 118, 128, 162, 186, 189, 201, 224, 243, 246, 257, 261, 261, 261, 279, 331, 339], "q = (1/2, 1/2, 1/2)": [39, 39, 48, 48, 81, 81, 95, 95, 120, 120, 124, 124, 219, 219, 237, 237, 246, 246, 267, 267, 286, 286, 302, 302], "q = (1, 0, 1/2) ≡ (0, 1, 1/2)": [47, 47, 52, 52, 73, 73, 91, 91, 126, 126, 146, 146, 209, 209, 224, 224, 255, 255, 266, 266, 280, 280, 324, 324]}, "dispersion_cm-1": {"(ζ, 0, 0)": {"ζ = 0": [0, 0, 0, 21, 39, 62, 88, 101, 106, 108, 110, 180, 193, 210, 216, 229, 241, 257, 258, 264, 267, 302, 326, 337], "ζ = 1/4*": [-19, 20, 31, 53, 55, 61, 88, 104, 108, 110, 118, 172, 199, 213, 219, 233, 240, 252, 253, 264, 272, 304, 317, 332], "ζ = 5/12*": [-24, 23, 53, 59, 66, 80, 88, 101, 110, 123, 125, 164, 205, 216, 223, 238, 239, 246, 250, 260, 281, 305, 308, 326], "ζ = 1/2*": [-21, 24, 59, 62, 70, 86, 89, 98, 111, 126, 131, 163, 206, 215, 225, 237, 242, 246, 249, 258, 282, 303, 306, 326], "ζ = 3/4*": [24, 34, 58, 67, 80, 81, 91, 96, 120, 123, 153, 173, 198, 206, 227, 239, 245, 255, 255, 258, 268, 288, 321, 334], "ζ = 1": [28, 36, 45, 58, 82, 85, 92, 93, 118, 128, 162, 186, 189, 201, 224, 243, 246, 257, 261, 261, 261, 279, 331, 339]}, "(0, ζ, 0)": {"ζ = 0": [0, 0, 0, 21, 39, 39, 62, 88, 101, 110, 127, 191, 193, 210, 215, 229, 241, 257, 264, 267, 269, 272, 331, 337], "ζ = 1/4*": [14, 17, 25, 38, 46, 51, 61, 89, 105, 111, 130, 191, 193, 208, 216, 231, 241, 257, 262, 266, 271, 272, 331, 338], "ζ = 1/2*": [26, 28, 33, 58, 61, 67, 72, 90, 114, 115, 140, 190, 192, 205, 219, 237, 242, 258, 260, 265, 268, 276, 331, 338], "ζ = 3/4*": [29, 34, 42, 58, 76, 82, 87, 92, 117, 125, 154, 188, 190, 202, 222, 241, 244, 258, 259, 263, 264, 278, 331, 339], "ζ = 1": [28, 36, 45, 58, 82, 85, 92, 93, 118, 128, 162, 186, 189, 201, 224, 243, 246, 257, 261, 261, 261, 279, 331, 339]}, "(0, 0, ζ)": {"ζ = 0": [0, 0, 0, 39, 39, 62, 74, 101, 101, 108, 110, 180, 193, 210, 215, 229, 241, 258, 264, 267, 269, 278, 326, 337], "ζ = 1/8*": [-14, 15, 27, 37, 44, 62, 77, 95, 105, 106, 108, 178, 195, 210, 217, 228, 241, 258, 265, 268, 269, 278, 325, 336], "ζ = 1/4*": [-24, 30, 32, 46, 55, 61, 85, 87, 97, 107, 110, 170, 200, 211, 220, 228, 244, 257, 267, 269, 272, 280, 323, 332], "ζ = 1/3*": [-26, 26, 40, 51, 60, 63, 78, 90, 95, 106, 116, 162, 204, 211, 223, 227, 246, 255, 268, 269, 276, 281, 323, 329], "ζ = 3/8*": [-26, 21, 45, 53, 59, 66, 74, 86, 98, 105, 121, 157, 205, 211, 224, 227, 247, 254, 268, 269, 277, 282, 322, 328], "ζ = 1/2": [-15, -15, 56, 56, 60, 60, 76, 76, 103, 103, 140, 140, 209, 209, 226, 226, 251, 251, 269, 269, 281, 281, 324, 324]}}, "density_of_states": {"bin_width_cm-1": 20, "percent_of_modes": [1, 5, 10, 8, 9, 6, 6, 3, 2, 1, 8, 8, 10, 11, 4, 4, 5], "percent_imaginary": 0.4}, "mean_frequency_cm-1": null, "zero_point_energy_meV_per_atom": null, "vibrational_entropy_J_per_K_mol_atoms": null, "isochoric_heat_capacity_J_per_K_mol_atoms": null}, "ground_state": {"method": "r²SCAN", "program": "our DFT code", "energy_above_hull_meV_per_atom": 91, "magnetic_order": "none"}, "notes_on_the_results": {"notes": ["There are imaginary modes at 2 of the 6 wavevectors that were calculated. The lowest calculated mode is 21i cm⁻¹ at q = (1/2, 1/2, 0). It has 61% of its kinetic energy on Pd and 39% on S, and moves the atoms mostly along c. S moves furthest. So the crystal would probably distort at 0 K, unless zero-point motion prevents it. Heat can make such a structure stable, which harmonic phonons can't show.", "The optical frequencies at Γ are without the shift of the longitudinal modes, which takes none above the highest.", "The sums over the modes don't count as values, since they need every mode to be real. With every imaginary mode, which is 0.4% of all, taken as a real one of the same size, the sums over the zone give a mean frequency of 172 cm⁻¹, a zero-point energy of 31.9 meV per atom, and at 298 K an entropy of 35.9 and a heat capacity of 23.2 J/(K·mol of atoms).", "The remaining notes are on the crystal's structure and ground state.", "At its size, the gap in r²SCAN is typically 20 to 40% too narrow, by our tests, and can be under half the real one."]}, "run_times": {"this_property": ["Our DFT code, r²SCAN single point (8 atoms, 288 k-points): 30 s on 4 vCPUs (Intel Xeon).", "Our DFT code, r²SCAN single point, 38 runs: from 7 s (8 atoms, 288 k-points) to 56 s (16 atoms, 144 k-points) on 16 vCPUs, summing to 12 min.", "Our DFT code, r²SCAN DFPT permittivity and Born charges with their ground state (8 atoms, 192 k-points, further k-points of its own for the field's response): 22 s on 16 vCPUs (AMD EPYC).", "phonopy, phonon spectrum and thermal properties from given force constants (8 atoms): 2 s on 4 vCPUs (AMD EPYC).", "phonopy, phonon density of states from given force constants (8 atoms): 2 s on 4 vCPUs (AMD EPYC).", "phonopy, phonon dispersion from given force constants (8 atoms): 2 s on 4 vCPUs (AMD EPYC).", "Together these used 3.3 vCPU-hours."]}}